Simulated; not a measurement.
{"formula": "Ti2CoZn2", "space_group": "I4/mmm", "property": "a calculation that gave no result", "of": {"calculation": "magnetocrystalline anisotropy", "settings": {"functional": "r2SCAN", "self-consistent": false}}, "method": {"name": "magnetocrystalline anisotropy, for the crystal as relaxed in r²SCAN", "program": "dft"}, "notes": ["The remaining notes are on the crystal's structure and ground state.", "r²SCAN puts the magnetic metals Cr, Fe and Co too low in energy beside many of their compounds, so one that has been made can seem unstable, most of all where that element is among its competing phases.", "r²SCAN can give a metal moments that are too large, or that the real one lacks, and can choose the wrong order."], "caution": "The crystal's structure or ground state is in some doubt; see the notes after the results.", "structure": {"cell": {"a": 2.897, "c": 17.085}, "sites": [["Ti", "4e", 0, 0, 0.4084], ["Co", "2a", 0, 0, 0], ["Zn", "4e", 0, 0, 0.2028]], "relaxed_in": "r²SCAN", "starting_structure": "a calculated one from the Alexandria database"}, "ground_state": {"method": "r²SCAN", "program": "dft", "energy_above_hull_meV_per_atom": 117, "magnetic_order": "ferrimagnetic"}, "notes_on_the_results": {"notes": ["The anisotropy is not settled, since the spins' response to spin–orbit coupling comes out unstable. An unstable response may be the method's fault, or the calculated collinear order may be no minimum.", "The remaining notes are on the crystal's structure and ground state.", "In its magnetic order, a distortion strains the crystal by up to 1.0% and shifts atoms by up to 0.03 Å, which is averaged out in the structure that is given."]}, "run_times": {"this_calculation": ["r²SCAN single point with force-theorem magnetic anisotropy, stopped by an error, 3 runs (10 atoms, 315 k-points, spin-polarised): 68 s to 1.8 min each on 16 vCPUs, summing to 4.1 min."]}}